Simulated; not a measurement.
{"formula": "Mn2VO4", "space_group": "Cm", "property": "effective masses", "method": {"name": "r²SCAN+U without spin–orbit coupling or phonons, as the bare bands' conductivity masses, averaged over each edge's carriers at 300 K", "program": "The DFT code and BoltzTraP2 26.3.1"}, "notes": ["A carrier's mass is the harmonic mean over directions.", "The distance to the next band is the least at one k-point, among the states within 0.1 eV of the edge.", "A density-of-states mass is that of one band with both spins which would hold as many carriers.", "The moments are held in their order, which a real crystal may have lost at 300 K. Another order, even of nearly the same energy, can halve or double a heavy mass.", "These masses can depend strongly on the U, and with the same U two codes differed by a quarter in one of our tests. Real carriers in such a crystal may hop as small polarons, which are left out.", "Coordinates of k are in the reciprocal axes of the conventional cell.", "The remaining notes are on the crystal's structure and ground state.", "In our tests on oxides, the gap in r²SCAN with a U missed measured ones by 0.5 eV on average, and was about as often too wide as too narrow.", "r²SCAN+U can choose the wrong magnetic order, or give one to a crystal that really has none.", "With a U, an order of the d orbitals can distort a crystal far more than it really does."], "caution": "Some of these results are doubtful; see the notes after them.", "values": {"electron_mass_mₑ": 2.3, "electron_masses_by_direction_mₑ": {"at 18° from the normal to the ab plane": 1.0, "along b": 5.4, "at 18° from a": 8.9}, "electron_density_of_states_mass_mₑ": 3.3, "effective_density_of_conduction_states_at_300_K_per_cm3": 1.5e+20, "conduction_bottom_at": "near k = (0.49, 0, 0.29)", "distance_to_the_next_conduction_band_of_its_spin_eV": 0.34, "distance_to_the_conduction_bottom_of_the_other_spin_eV": 1.81, "hole_mass_mₑ": 4.3, "hole_masses_by_direction_mₑ": {"at 4° from the normal to the bc plane": 2.9, "at 4° from c": 4.5, "along b": 7.5}, "hole_density_of_states_mass_mₑ": 3.0, "effective_density_of_valence_states_at_300_K_per_cm3": 1.3e+20, "valence_top_at": "Γ", "distance_to_the_next_valence_band_of_its_spin_eV": 0.04, "distance_to_the_valence_top_of_the_other_spin_eV": 0.36}, "structure": {"cell": {"a": 10.444, "b": 6.059, "c": 6.101, "beta": 125.53}, "sites": [["Mn", "2a", 0, 0, 0], ["Mn", "2a", 0.3761, 0, 0.6069], ["Mn", "4b", 0.1284, 0.246, 0.6162], ["V", "2a", 0.3771, 0, 0.1038], ["V", "2a", 0.7552, 0, 0.2241], ["O", "2a", 0.1297, 0, 0.4086], ["O", "2a", 0.1411, 0, 0.8786], ["O", "2a", 0.6267, 0, 0.3413], ["O", "2a", 0.6322, 0, 0.8341], ["O", "4b", 0.3616, 0.2263, 0.8649], ["O", "4b", 0.3897, 0.2383, 0.3535]], "relaxed_in": "r²SCAN+U (U = 1.7 eV on Mn and 1 eV on V)", "starting_structure": "a calculated one from the Materials Project"}, "ground_state": {"method": "r²SCAN+U", "program": "dft", "energy_above_hull_meV_per_atom": 75, "magnetic_order": "ferrimagnetic"}, "notes_on_the_results": {"notes": ["HSE06 puts the conduction bottom at zone-boundary point k = (1, 0, 0), so the electrons' masses may differ from these.", "HSE06 puts the valence top at zone-boundary point k = (0.5, 0.5, −0.5), so the holes' masses may differ from these.", "The gap of these bands, 0.21 eV, is well under HSE06's, 1.11, but HSE06 can overstate the gaps of such compounds, so either may be the nearer.", "The real crystal may be a metal, without these band edges.", "The remaining notes are on the crystal's structure and ground state.", "The crystal's relaxation began in space group R3m with 14 atoms in the primitive cell, and didn't keep that symmetry.", "Another structure of this formula, one built by analogy in space group C2/c, lies 66 meV per atom below the crystal.", "Against the structure on which the magnetic orders were first compared, the lowest one's relaxation strains the crystal by up to 1.1% and shifts atoms by up to 0.15 Å."], "on_the_method": {"known_error": "We have no test on magnets or on bands as narrow as its holes', whose masses depend strongly on the functional and the U, and whose real carriers often hop as small polarons."}}, "run_times": {"this_property": ["r²SCAN+U single point with band energies, 6 runs (14 atoms, 6×6×6 k-mesh, spin-polarised): from 29 s (bands at 1 k-point) to 90 s (bands at 320 k-points) on 16 vCPUs (Intel Xeon), summing to 5.9 min.", "BoltzTraP2, band interpolation and Boltzmann transport (14 atoms, 6 bands, 610 irreducible k-points): 9 s on 4 vCPUs (Intel Xeon).", "Together these used 95 vCPU-minutes."]}}